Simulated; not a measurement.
{"formula": "GeSi2P4", "space_group": "P-42m", "property": "optical response and colour of a metal", "method": {"name": "r²SCAN", "program": "dft", "known_error": "In our tests on 21 metals, its reflectance near 633 nm missed the measured one by 4 percentage points in the median, but by 19 to 28 in copper, TiN and AuAl₂, and in an earlier test by 38 in VN."}, "notes": ["The spectrum is that of independent particles, without local fields or spin–orbit coupling. The free electrons' damping isn't calculated, but taken as 0.1 eV. The transitions between bands are smeared by 0.1 eV, and their lifetimes, which would smooth peaks and dips, are left out.", "A reflectance is a flat surface's at normal incidence, and the colour is that of its mirror reflection in daylight. They and ε are means over polarisations. The film is free-standing and has that mean ε, and the sunlight is AM1.5G. The sphere is far smaller than the wavelength, and a value for a range is a mean over photon energy."], "caution": "Some of these results are doubtful; see the notes after them.", "values": {"unscreened_plasma_energy_of_free_electrons_eV": null, "polarisation_of_plasmon_and_onset": "none, as they are those of the mean ε", "lowest_plasmon_eV": null, "interband_onset_eV": 0.69, "reflectance_percent": {"450 nm": 38, "550 nm": 36, "633 nm": 36, "650 nm": 36}, "permittivity_at_633_nm": {"ε1": 15, "ε2": 4.0}, "interband_ε2": {"0.5 eV": 0.92, "0.75 eV": 1.1, "1 eV": 1.5, "1.25 eV": 1.9, "1.5 eV": 2.4, "2 eV": 4.2, "3 eV": 7.0, "5 eV": 20}, "colour_CIELAB": {"L*": 67, "a*": 1, "b*": -2, "C*": 2}, "sunlight_absorbed_by_an_opaque_piece_percent": 64, "daylight_through_a_10_nm_film_percent": 46, "width_of_hyperbolic_range_eV": 0.0, "absorption_of_a_small_sphere_in_water_um2_per_um3": {"400 to 700 nm": 3.3, "700 to 1350 nm": 0.93}, "mean_interband_ε2_from_800_to_2500_nm": 1.6}, "structure": {"cell": {"a": 5.097, "c": 5.192}, "sites": [["Ge", "1a", 0, 0, 0], ["Si", "2f", 0.5, 0, 0.5], ["P", "4n", 0.2785, 0.2785, 0.2343]], "relaxed_in": "r²SCAN", "starting_structure": "a calculated one from the Alexandria database"}, "ground_state": {"method": "r²SCAN", "program": "dft", "energy_above_hull_meV_per_atom": 51, "magnetic_order": "none"}, "notes_on_the_results": {"notes": ["In this method it is a semimetal, whose few free carriers depend on how the Fermi level is smeared. Their plasma energy comes out about 0.3 eV, which is too rough to count as a value, and the plasmon gets none either.", "Up to 8 eV, the mean ε₂ of the transitions between bands has a local peak of 28 at 4.4 eV. It first reaches 1 at 0.69 eV.", "The absorption of a small sphere of it in water has no strong, clear peak between 0.5 and 5 eV, but rises to 28 μm² per μm³ by 5 eV. The sphere's plasmon needs ε₁ near −3.5 and a small ε₂.", "From 4.49 eV to 4.70 eV, ε₁ is negative for one polarisation and positive for another. But to count as hyperbolic it has to be larger in size than ε₂ in both, and no such range is 0.05 eV wide. Within that stretch it comes nearest at 4.58 eV, where ε is 3.4 + 28i across c and −3.1 + 25i along c.", "The remaining notes are on the crystal's structure and ground state.", "The ground state's bands, in r²SCAN, touch or overlap only slightly, and that functional can close a real gap."]}, "run_times": {"this_property": ["r²SCAN single point with independent-particle optics (7 atoms, 432 k-points, 62 bands, k·p interpolation between the k-points): 42 s on 4 vCPUs (AMD EPYC)."]}}